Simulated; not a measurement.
{"step": "H2* → 2 H*", "covered_by": "C*, 14 in the cell, or 10.0 a nm²", "face": "Al₃Ta(110)", "about": "Part of a network of reactions for the thermal atomic layer deposition of Al3Ta on itself. The slab was cut from the crystal at rev-vdW-DF2's lattice (a = 3.846, c = 8.550 Å), and is 8.1 Å thick, with its lowest 57% of atoms held and Al outermost. In rev-vdW-DF2 it had the lowest surface energy of 23 endings of 9 low-index faces that aren't polar, each in its smallest cell, at chemical potentials midway between those of the film's equilibria with its two neighbouring solids. In rev-vdW-DF2's tests of this slab with Cl, CO and an adatom, a finer k-mesh than the energies' moved an energy of adsorption by up to 0.01 eV (0.7%), a wider cell (where the site was the same) by 0.01 eV (0.6%), and more held layers by 0.04 eV (2.3%), where the percentages are of those energies' mean size.", "method": "Plane-wave PAW DFT in our DFT code. rev-vdW-DF2 made the structures and vibrations, from starts that learned potentials proposed, and r²SCAN+rVV10, optB88-vdW and RPBE are single points on those structures. optB88-vdW is close kin to rev-vdW-DF2, so their agreement shows little. RPBE has no dispersion, so it binds large fragments too weakly, to the slab and to each other. A star marks what is adsorbed. Energies are electronic, with no zero-point energy unless they say so. PET-MAD ran with D3 dispersion. The slab is Al66Ta18, with its lowest 48 atoms held, in a cell of 1.40 nm² by 25 Å, with a dipole correction. Its k-mesh is 2×2 shifted for structures and 3×3 for energies, which are extrapolated from a Gaussian smearing of 0.2 eV. Each energy had a search for lower electronic states. rev-vdW-DF2's also tested for a magnet, and the other methods have spin only where it found one. In a bond or a structure the slab's atoms are marked (s) and the layer's (l), and z is from the slab's highest atom under the layer alone. Atoms count as bonded within 1.22 times the sum of their covalent radii plus 0.1 Å, and hollows of different stacking aren't told apart. Wavenumbers are with the slab held still, so by the reduced mass the stretch of a bond to one of its atoms is too low, by up to about half where that atom is much the lighter. The layer is held still too, so the stretch of a heavy atom's bond to one of its light atoms can be several times too low. The layer's copies are spectators, and whatever the equation names is added to them. Every structure has that same count, which stay whole on the slab but are arranged anew, and its energy is taken against the layer alone, as its own search arranged it, which needn't be the lowest way. What is added can squeeze the spectators into the rest of a small cell, which can cost more than on a wide face at this coverage. Only a metal atom that is added, bare or in a complex, may bond to spectators, and not if one of its ligands is their like. Any other bond to one counts as another species, and so as another step. Whether such a layer would form, or last at a process's temperature, isn't tested here. Each reactant and product is at its lowest found, in a cell of its own with the whole layer. But H2* was sought by landing the free molecule, so a lower form may lie behind a barrier. A path may pass through such a form, and the values still count from the given one.", "the_layer_alone_in_rev-vdW-DF2": {"copies_by_their_bonds": {"C to 4 Al and 1 Ta": 7, "C to 3 Al and 1 Ta": 3, "C to 5 Al and 2 Ta": 2, "C to 4 Al and 2 Ta": 1, "C to 5 Al and 1 Ta": 1}, "copies_under_a_slab_atom": 7, "it_rebuilds_the_face": "It moves atoms of the slab by up to about 1.6 Å."}, "search": "The learned potential PET-MAD began 18 scans and 40 guesses with the bonds half made, tried tops in 160 further arrangements of the spectators, and refined the lowest. DFT tried 1 of its lowest paths, and a lower one may exist. Moves between sites, of the spectators too, are taken to be faster than the step.", "known_errors": ["Against 15 barriers of small molecules on Ru, Rh, Ir and NiAl, derived from measurements (three are those of functionals that match molecular beams, one of them RPBE), the mean absolute error was 0.41 eV (46% of the mean size) in rev-vdW-DF2, 0.50 (55%) in r²SCAN+rVV10, 0.35 (39%) in optB88-vdW and 0.16 (18%) in RPBE. On average rev-vdW-DF2 put the 7 from the gas 0.56 eV (77%) too low, the 5 splittings on the surface 0.29 eV (31%) too low and the 3 recombinations 0.28 eV (22%) too high. In rev-vdW-DF2, 29 differences between them of over 0.2 eV (0.87 on average) were 58% off, and 86% had the right sign. So rev-vdW-DF2 missed our pass mark (0.2 eV and 25%, with differences under 50% off and 85% right in sign). RPBE met it. Trends between faces are barely tested. No measured case had a halogen, a precursor or a large ligand, or was on Mo or a silicide.", "That check is of clean faces. Among spectators only two values were checked, water's binding among O on Ru and CO's barrier to burning among O on Rh (with 0.44 of a layer, against the measured 0.5), and the mean absolute error was 0.18 eV (20% of the mean size) in rev-vdW-DF2, 0.33 (37%) in r²SCAN+rVV10, 0.18 (21%) in optB88-vdW and 0.27 (30%) in RPBE. These are too few for a pass.", "A lower arrangement may exist. A fragment that is no step's reactant has seldom had such a start.", "Of 161 random states and tops on covered faces, a search twice as long from another seed found one lower by over 0.1 eV for 29 (18%), by 1.12 eV at most, and only a higher one for 25. It found one for 1 of the 2 that had none.", "In 14 random cases with no spin in the narrower cells, VASP's r²SCAN+rVV10 gave the saddles' heights over their two ends within 0.008 eV of this program's on average (1.0% of their mean size), and 0.04 eV at worst."], "outcome": "The top is a saddle that was converged on DFT's forces, with a negative curvature along its mode. DFT relaxations from its two sides gave the structures before and after it. Those could stop at 0.05 eV/Å, so either may be a shelf and no true minimum.", "top_above_the_reactants_eV": {"covered": {"rev-vdW-DF2": 0.38, "r²SCAN+rVV10": 0.33, "optB88-vdW": 0.42, "RPBE": 0.47, "range": "0.14 eV, 35% of their mean size (0.09 eV without RPBE)"}, "clean": {"rev-vdW-DF2": 1.0, "r²SCAN+rVV10": 1.01, "optB88-vdW": 1.03, "RPBE": 1.08}}, "top_above_the_free_molecule_eV": {"covered": {"rev-vdW-DF2": 0.33, "r²SCAN+rVV10": 0.28, "optB88-vdW": 0.36, "RPBE": 0.48, "range": "0.20 eV, 55% of their mean size (0.08 eV without RPBE)", "signs": "agree"}, "clean": {"rev-vdW-DF2": 0.94, "r²SCAN+rVV10": 0.95, "optB88-vdW": 0.96, "RPBE": 1.09}}, "top_above_the_products_eV": {"covered": {"r²SCAN+rVV10": 1.33, "optB88-vdW": 1.18, "RPBE": 1.04}, "clean": {"rev-vdW-DF2": 0.82, "r²SCAN+rVV10": 0.85, "optB88-vdW": 0.86, "RPBE": 0.8}}, "reaction_energy_eV": {"covered": {"r²SCAN+rVV10": -1.0, "optB88-vdW": -0.76, "RPBE": -0.57, "signs": "agree"}, "clean": {"rev-vdW-DF2": 0.18, "r²SCAN+rVV10": 0.15, "optB88-vdW": 0.17, "RPBE": 0.28}}, "rates": {"about": "By transition-state theory, at kT/h over the highest in free energy of the top and the two sides, with no tunnelling, diffusion or count of equivalent paths. Where two fragments meet, a constant is per site, and is to be multiplied by both coverages. The adsorbate's atoms vibrate harmonically on a rigid slab, with imaginary modes and those under 50 cm⁻¹ raised to that, which understates the entropy of what is loosely bound. They leave out the layer's own vibrations and the entropy of its arrangements.", "°C": [200, 300, 400], "forward": {"rev-vdW-DF2_zero_point_change_to_the_top_eV": 0.01, "rev-vdW-DF2_prefactor_over_the_top_at_300_°C_per_s": "1.6e+10", "log10_rate_constant_per_s": {"rev-vdW-DF2": [6.2, 6.8, 7.1], "r²SCAN+rVV10": [6.7, 7.2, 7.5], "optB88-vdW": [5.8, 6.4, 6.9], "RPBE": [5.2, 6.0, 6.5], "range": [1.5, 1.2, 1.0], "range_without_RPBE": [0.9, 0.8, 0.6]}}, "backward": {"rev-vdW-DF2_zero_point_change_to_the_top_eV": -0.05, "rev-vdW-DF2_prefactor_over_the_top_at_300_°C_per_s": "1.9e+13", "log10_rate_constant_per_s": {"rev-vdW-DF2": [1.4, 3.6, 5.1], "r²SCAN+rVV10": [-0.4, 2.1, 3.8], "optB88-vdW": [1.2, 3.4, 4.9], "RPBE": [2.7, 4.6, 6.0], "range": [3.1, 2.5, 2.2], "range_without_RPBE": [1.8, 1.5, 1.3]}}, "from_the_gas": {"about": "Of an ideal gas that is trapped at every collision, and then either leaves or takes this step, on 15 sites a nm². It assumes a free way to where the path begins, which may be a ready hole in the layer, so the real chance may be orders of magnitude lower.", "collisions_per_site_and_s_at_10_Pa": [57000.0, 52000.0, 48000.0], "log10_chance_per_collision_if_the_way_in_is_free": {"rev-vdW-DF2": [-5.3, -4.7, -4.2], "r²SCAN+rVV10": [-4.8, -4.2, -3.8], "optB88-vdW": [-5.6, -4.9, -4.4], "RPBE": [-6.9, -6.0, -5.3], "range": [2.1, 1.8, 1.5], "range_without_RPBE": [0.8, 0.7, 0.6]}}}, "in_rev-vdW-DF2": {"apart": {"H2*": "it lies clear of the slab", "H*": "H to 2 Al"}, "along_the_path": {"before": {"eV_against_the_top_on_the_structures_mesh": -0.4, "parting_H1–H2_Å": 0.75, "bonded": "it lies clear of the slab"}, "top": {"eV_against_the_top_on_the_structures_mesh": 0.0, "parting_H1–H2_Å": 0.88, "bonded": "H to 1 Al"}, "after": {"eV_against_the_top_on_the_structures_mesh": -1.5, "parting_H1–H2_Å": 2.81, "bonded": "H to 1 Al (×2)"}}, "at_the_top": {"bonds_to_the_slab_Å": {"H2–Al(s)": [1.85]}, "own_bonds_Å": {"H1–H2": 0.88}, "bader_charge_e": "not given, as its basins were doubtful", "work_function_eV": {"the_layer_alone": 4.11, "with_it": 4.04}, "wavenumbers_cm-1": "360i 270 597 736 1088 2239", "to_the_nearest_spectators_Å": ["H1–C(l) 2.67", "H2–C(l) 3.39", "H1–C(l) 3.51"], "structure_Å": "H1 0.00 0.00 0.85; H2 -0.76 -0.42 0.98; Al(s) -1.19 -0.20 -0.81; C(l) -0.16 1.25 -1.50; C(l) -3.00 -0.54 -1.56; C(l) 2.53 -0.54 -1.52"}}, "notes_on_the_results": {"doubts": ["H2*, with the layer, moves an atom of the slab by about 1.69 Å, so it doesn't simply lie on the face as that was cut.", "H*, with the layer, moves an atom of the slab by about 2.23 Å, so it doesn't simply lie on the face as that was cut.", "The top, with the layer, moves an atom of the slab by about 1.68 Å, so it doesn't simply lie on the face as that was cut.", "The top is taken against the reactant's rearranged layer too."]}, "run_times": ["a search for a fragment's layers with the learned potential PET-MAD (102 atoms): 2,537 s on 16 vCPUs (AMD EPYC).", "anneals by molecular dynamics, and relaxations with a learned potential, and not DFT (98 atoms): 121 s on one shared H100.", "relaxations with a learned potential, and not DFT (98 atoms): 2 s on one shared H100.", "rev-vdW-DF2 relaxation of a slab in our DFT code, 5 runs (98 atoms): 100 to 212 s each on 16 vCPUs (AMD EPYC, Intel Xeon).", "rev-vdW-DF2 single point on a slab in our DFT code, with a search for lower electronic states, 6 runs (98 to 100 atoms): 24 to 736 s each on 16 vCPUs (AMD EPYC, Intel Xeon).", "a search for a fragment's poses with the learned potential PET-MAD (86 atoms): 102 s on 16 vCPUs (AMD EPYC).", "a search for a step's saddles with the learned potential PET-MAD, 2 runs (86 to 100 atoms): 998 to 2,314 s each on 16 vCPUs (AMD EPYC).", "a search for a fragment's poses among spectators with the learned potential PET-MAD (100 atoms): 1,160 s on 16 vCPUs (Intel Xeon).", "rev-vdW-DF2 search for a saddle and its ends in our DFT code, with the learned potential PET-MAD choosing the steps (100 atoms): 688 s on 16 vCPUs (Intel Xeon).", "r²SCAN+rVV10 single point on a slab in our DFT code, with a search for lower electronic states, 3 runs (98 to 100 atoms): 141 to 362 s each on 16 vCPUs (AMD EPYC, Intel Xeon).", "optB88-vdW single point on a slab in our DFT code, with a search for lower electronic states, 3 runs (98 to 100 atoms): 55 to 88 s each on 16 vCPUs (AMD EPYC, Intel Xeon).", "RPBE single point on a slab in our DFT code, with a search for lower electronic states, 3 runs (98 to 100 atoms): 58 to 125 s each on 16 vCPUs (Intel Xeon).", "rev-vdW-DF2 force constants of an adsorbate by finite differences in our DFT code (100 atoms): 158 s on 16 vCPUs (AMD EPYC)."]}